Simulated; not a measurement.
{"material": "amorphous Lu₁O₁.₂₉N₀.₁₄ on GaN", "family": "amorphous insulators on GaN and silicon carbide", "design": {"channel": "GaN", "host": "Lu", "guest": null, "share": 0.3, "nitrogen": 0.1}, "what": "one periodic stack of amorphous Lu₁O₁.₂₉N₀.₁₄ and GaN(0001), with two interfaces", "formula": "Ga120Lu43H18N127O63", "method": "Quenched from the melt with the learned potential PET-MAD, and partly relaxed in r²SCAN with the channel's inner planes held. The barriers use this stack's line-up, HSE06 edges for the channel, and dielectric-dependent PBE0 edges for the vibrating glass. The channel is two mirrored halves, whose backs are capped with hydrogen and face each other across a gap.", "check_against_measurements": {"summary": "Barriers for holes were compared with 18 photoemission values from three groups, mostly of simple oxides on GaN. A change of insulator within one group's values was 0.63 eV off, against 1.03 eV for predicting no change, but among the metal oxides alone it was hardly better than predicting no change. Barriers for electrons failed the same check (1.6 eV off, no better than no change), and oxynitrides, the interface's own dipole and the other properties are unchecked.", "properties": {"barrier for holes": {"bar": "missed, with an error in a change of 0.63 eV, where 0.5 was allowed and predicting no change gives 1.03", "least_change_taken_as_resolved": "0.65 eV"}}, "failed": {"barrier for electrons": "an error in a change of 1.63 eV, against a bar of 0.50 and 1.60 for predicting no change"}}, "known_limit": "Against 12 measured cases on GaN and SiC, ten of this method's conduction edges were within about 0.8 eV, as often high as low. MgO's was about 3 eV too low, and that of an oxide of Al and Ti 1.5 eV too high. So a change in the barrier for electrons between insulators was no better than predicting none.", "caveats": ["By our own rule, a cell is partly crystallised if its cations' strongest Bragg peak is over half a perfect crystal's. Glassy ones have 0.15 to 0.4 of it, and some lie between.", "The hybrid's gaps of these glasses can miss those of real films by about 2 eV either way. Silica's is 9.9 eV against a measured 8.9 (Afanas'ev and Stesmans, 2000), and MgO's barriers on GaN are 2.3 eV for holes and 0.1 for electrons, against a measured 1.2 and 2.8 (Supardan and colleagues, 2019)."], "quench_ps": 13.8, "partly_crystallised": false, "strongest_bragg_peak_of_the_cations": 0.308, "barriers_ev": {"electrons": 0.704, "holes": 0.318}, "r2scan_gap_at_one_k_point_ev": 1.636, "largest_force_left_ev_angstrom": 0.087, "structure_from_learned_potential": {"lattice_angstrom": [[9.567, 5.524, 0.0], [-9.567, 5.524, 0.0], [0.0, 0.0, 45.259]], "sites_fractional": [["Ga", 0.0121, 0.5103, 0.6212], ["Ga", 0.171, 0.8396, 0.6118], ["Ga", 0.0018, 0.0081, 0.6178], ["Ga", 0.1671, 0.333, 0.6206], ["Ga", 0.3429, 0.6711, 0.6194], ["Ga", 0.343, 0.1765, 0.6203], ["Ga", 0.5028, 0.5012, 0.6115], ["Ga", 0.6732, 0.8335, 0.6252], ["Ga", 0.4912, 0.9948, 0.6233], ["Ga", 0.6737, 0.3368, 0.6197], ["Ga", 0.8357, 0.6651, 0.6235], ["Ga", 0.8172, 0.1601, 0.6196], ["N", 0.1761, 0.6729, 0.605], ["N", 0.335, 0.007, 0.6044], ["N", 0.1725, 0.1718, 0.6052], ["N", 0.3325, 0.4984, 0.6052], ["N", 0.5085, 0.8375, 0.6069], ["N", 0.5091, 0.3387, 0.6038], ["N", 0.6722, 0.6689, 0.6061], ["N", 0.8307, 0.9991, 0.6056], ["N", 0.6549, 0.1627, 0.6052], ["N", 0.8429, 0.5048, 0.6063], ["N", 0.9995, 0.8354, 0.6064], ["N", 0.998, 0.334, 0.608], ["Ga", 0.1674, 0.6655, 0.5614], ["Ga", 0.3364, 0.0028, 0.5615], ["Ga", 0.168, 0.1677, 0.5624], ["Ga", 0.3315, 0.4994, 0.5615], ["Ga", 0.5028, 0.8354, 0.5637], ["Ga", 0.5014, 0.3323, 0.5611], ["Ga", 0.6697, 0.6699, 0.5624], ["Ga", 0.8315, 0.9994, 0.5628], ["Ga", 0.6645, 0.1657, 0.5627], ["Ga", 0.8344, 0.5007, 0.5632], ["Ga", 0.9979, 0.8331, 0.562], ["Ga", 0.9989, 0.3328, 0.5635], ["N", 0.0, 0.5, 0.5484], ["N", 0.1667, 0.8333, 0.5484], ["N", 0.0, 0.0, 0.5484], ["N", 0.1667, 0.3333, 0.5484], ["N", 0.3333, 0.6667, 0.5484], ["N", 0.3333, 0.1667, 0.5484], ["N", 0.5, 0.5, 0.5484], ["N", 0.6667, 0.8333, 0.5484], ["N", 0.5, 0.0, 0.5484], ["N", 0.6667, 0.3333, 0.5484], ["N", 0.8333, 0.6667, 0.5484], ["N", 0.8333, 0.1667, 0.5484], ["Ga", 0.0, 0.5, 0.5052], ["Ga", 0.1667, 0.8333, 0.5052], ["Ga", 0.0, 0.0, 0.5052], ["Ga", 0.1667, 0.3333, 0.5052], ["Ga", 0.3333, 0.6667, 0.5052], ["Ga", 0.3333, 0.1667, 0.5052], ["Ga", 0.5, 0.5, 0.5052], ["Ga", 0.6667, 0.8333, 0.5052], ["Ga", 0.5, 0.0, 0.5052], ["Ga", 0.6667, 0.3333, 0.5052], ["Ga", 0.8333, 0.6667, 0.5052], ["Ga", 0.8333, 0.1667, 0.5052], ["N", 0.1667, 0.6667, 0.491], ["N", 0.3333, 1.0, 0.491], ["N", 0.1667, 0.1667, 0.491], ["N", 0.3333, 0.5, 0.491], ["N", 0.5, 0.8333, 0.491], ["N", 0.5, 0.3333, 0.491], ["N", 0.6667, 0.6667, 0.491], ["N", 0.8333, 1.0, 0.491], ["N", 0.6667, 0.1667, 0.491], ["N", 0.8333, 0.5, 0.491], ["N", 0.0, 0.8333, 0.491], ["N", 1.0, 0.3333, 0.491], ["Ga", 0.1667, 0.6667, 0.4478], ["Ga", 0.3333, 1.0, 0.4478], ["Ga", 0.1667, 0.1667, 0.4478], ["Ga", 0.3333, 0.5, 0.4478], ["Ga", 0.5, 0.8333, 0.4478], ["Ga", 0.5, 0.3333, 0.4478], ["Ga", 0.6667, 0.6667, 0.4478], ["Ga", 0.8333, 1.0, 0.4478], ["Ga", 0.6667, 0.1667, 0.4478], ["Ga", 0.8333, 0.5, 0.4478], ["Ga", 0.0, 0.8333, 0.4478], ["Ga", 1.0, 0.3333, 0.4478], ["N", 0.0, 0.5, 0.4336], ["N", 0.1667, 0.8333, 0.4336], ["N", 0.0, 0.0, 0.4336], ["N", 0.1667, 0.3333, 0.4336], ["N", 0.3333, 0.6667, 0.4336], ["N", 0.3333, 0.1667, 0.4336], ["N", 0.5, 0.5, 0.4336], ["N", 0.6667, 0.8333, 0.4336], ["N", 0.5, 0.0, 0.4336], ["N", 0.6667, 0.3333, 0.4336], ["N", 0.8333, 0.6667, 0.4336], ["N", 0.8333, 0.1667, 0.4336], ["Ga", 0.0, 0.5, 0.3904], ["Ga", 0.1667, 0.8333, 0.3904], ["Ga", 0.0, 0.0, 0.3904], ["Ga", 0.1667, 0.3333, 0.3904], ["Ga", 0.3333, 0.6667, 0.3904], ["Ga", 0.3333, 0.1667, 0.3904], ["Ga", 0.5, 0.5, 0.3904], ["Ga", 0.6667, 0.8333, 0.3904], ["Ga", 0.5, 0.0, 0.3904], ["Ga", 0.6667, 0.3333, 0.3904], ["Ga", 0.8333, 0.6667, 0.3904], ["Ga", 0.8333, 0.1667, 0.3904], ["N", 0.1667, 0.6667, 0.3763], ["N", 0.3333, 1.0, 0.3763], ["N", 0.1667, 0.1667, 0.3763], ["N", 0.3333, 0.5, 0.3763], ["N", 0.5, 0.8333, 0.3763], ["N", 0.5, 0.3333, 0.3763], ["N", 0.6667, 0.6667, 0.3763], ["N", 0.8333, 1.0, 0.3763], ["N", 0.6667, 0.1667, 0.3763], ["N", 0.8333, 0.5, 0.3763], ["N", 0.0, 0.8333, 0.3763], ["N", 1.0, 0.3333, 0.3763], ["H", 0.3333, 1.0, 0.3537], ["H", 0.1667, 0.1667, 0.3537], ["H", 0.3333, 0.5, 0.3537], ["H", 0.5, 0.8333, 0.3537], ["H", 0.6667, 0.6667, 0.3537], ["H", 0.6667, 0.1667, 0.3537], ["H", 0.8333, 0.5, 0.3537], ["H", 0.0, 0.8333, 0.3537], ["H", 1.0, 0.3333, 0.3537], ["Ga", 0.997, 0.4945, 0.0006], ["Ga", 0.165, 0.8272, 0.9995], ["Ga", 0.9984, 0.9968, 0.0003], ["Ga", 0.1674, 0.3328, 0.0018], ["Ga", 0.3313, 0.663, 0.9994], ["Ga", 0.3295, 0.1624, 0.9993], ["Ga", 0.4981, 0.4968, 0.0008], ["Ga", 0.665, 0.8286, 0.0018], ["Ga", 0.4979, 0.9963, 0.0016], ["Ga", 0.6626, 0.3278, 0.0002], ["Ga", 0.831, 0.6605, 0.9985], ["Ga", 0.8299, 0.1609, 0.9997], ["N", 0.1638, 0.6615, 0.0141], ["N", 0.3292, 0.9964, 0.014], ["N", 0.165, 0.1635, 0.0142], ["N", 0.3335, 0.4998, 0.0149], ["N", 0.4979, 0.829, 0.0146], ["N", 0.4959, 0.3281, 0.0141], ["N", 0.6665, 0.6623, 0.0144], ["N", 0.8321, 0.9965, 0.0144], ["N", 0.6662, 0.1635, 0.0145], ["N", 0.8306, 0.495, 0.014], ["N", 0.9975, 0.8281, 0.0133], ["N", 0.9969, 0.3282, 0.0142], ["Ga", 0.1666, 0.6662, 0.0572], ["Ga", 0.3325, 0.9997, 0.0572], ["Ga", 0.1668, 0.1661, 0.0574], ["Ga", 0.3338, 0.5007, 0.0576], ["Ga", 0.4995, 0.8325, 0.0576], ["Ga", 0.4994, 0.3325, 0.0573], ["Ga", 0.6671, 0.666, 0.0574], ["Ga", 0.8335, 1.0, 0.0575], ["Ga", 0.6671, 0.1666, 0.0575], ["Ga", 0.833, 0.4997, 0.0571], ["Ga", 0.9995, 0.8323, 0.0568], ["Ga", 0.9994, 0.3326, 0.0574], ["N", 0.0, 0.5, 0.0715], ["N", 0.1667, 0.8333, 0.0715], ["N", 0.0, 0.0, 0.0715], ["N", 0.1667, 0.3333, 0.0715], ["N", 0.3333, 0.6667, 0.0715], ["N", 0.3333, 0.1667, 0.0715], ["N", 0.5, 0.5, 0.0715], ["N", 0.6667, 0.8333, 0.0715], ["N", 0.5, 0.0, 0.0715], ["N", 0.6667, 0.3333, 0.0715], ["N", 0.8333, 0.6667, 0.0715], ["N", 0.8333, 0.1667, 0.0715], ["Ga", 0.0, 0.5, 0.1148], ["Ga", 0.1667, 0.8333, 0.1148], ["Ga", 0.0, 0.0, 0.1148], ["Ga", 0.1667, 0.3333, 0.1148], ["Ga", 0.3333, 0.6667, 0.1148], ["Ga", 0.3333, 0.1667, 0.1148], ["Ga", 0.5, 0.5, 0.1148], ["Ga", 0.6667, 0.8333, 0.1148], ["Ga", 0.5, 0.0, 0.1148], ["Ga", 0.6667, 0.3333, 0.1148], ["Ga", 0.8333, 0.6667, 0.1148], ["Ga", 0.8333, 0.1667, 0.1148], ["N", 0.1667, 0.6667, 0.1289], ["N", 0.3333, 1.0, 0.1289], ["N", 0.1667, 0.1667, 0.1289], ["N", 0.3333, 0.5, 0.1289], ["N", 0.5, 0.8333, 0.1289], ["N", 0.5, 0.3333, 0.1289], ["N", 0.6667, 0.6667, 0.1289], ["N", 0.8333, 1.0, 0.1289], ["N", 0.6667, 0.1667, 0.1289], ["N", 0.8333, 0.5, 0.1289], ["N", 0.0, 0.8333, 0.1289], ["N", 1.0, 0.3333, 0.1289], ["Ga", 0.1667, 0.6667, 0.1722], ["Ga", 0.3333, 1.0, 0.1722], ["Ga", 0.1667, 0.1667, 0.1722], ["Ga", 0.3333, 0.5, 0.1722], ["Ga", 0.5, 0.8333, 0.1722], ["Ga", 0.5, 0.3333, 0.1722], ["Ga", 0.6667, 0.6667, 0.1722], ["Ga", 0.8333, 1.0, 0.1722], ["Ga", 0.6667, 0.1667, 0.1722], ["Ga", 0.8333, 0.5, 0.1722], ["Ga", 0.0, 0.8333, 0.1722], ["Ga", 1.0, 0.3333, 0.1722], ["N", 0.0, 0.5, 0.1863], ["N", 0.1667, 0.8333, 0.1863], ["N", 0.0, 0.0, 0.1863], ["N", 0.1667, 0.3333, 0.1863], ["N", 0.3333, 0.6667, 0.1863], ["N", 0.3333, 0.1667, 0.1863], ["N", 0.5, 0.5, 0.1863], ["N", 0.6667, 0.8333, 0.1863], ["N", 0.5, 0.0, 0.1863], ["N", 0.6667, 0.3333, 0.1863], ["N", 0.8333, 0.6667, 0.1863], ["N", 0.8333, 0.1667, 0.1863], ["Ga", 0.0, 0.5, 0.2295], ["Ga", 0.1667, 0.8333, 0.2295], ["Ga", 0.0, 0.0, 0.2295], ["Ga", 0.1667, 0.3333, 0.2295], ["Ga", 0.3333, 0.6667, 0.2295], ["Ga", 0.3333, 0.1667, 0.2295], ["Ga", 0.5, 0.5, 0.2295], ["Ga", 0.6667, 0.8333, 0.2295], ["Ga", 0.5, 0.0, 0.2295], ["Ga", 0.6667, 0.3333, 0.2295], ["Ga", 0.8333, 0.6667, 0.2295], ["Ga", 0.8333, 0.1667, 0.2295], ["N", 0.1667, 0.6667, 0.2437], ["N", 0.3333, 1.0, 0.2437], ["N", 0.1667, 0.1667, 0.2437], ["N", 0.3333, 0.5, 0.2437], ["N", 0.5, 0.8333, 0.2437], ["N", 0.5, 0.3333, 0.2437], ["N", 0.6667, 0.6667, 0.2437], ["N", 0.8333, 1.0, 0.2437], ["N", 0.6667, 0.1667, 0.2437], ["N", 0.8333, 0.5, 0.2437], ["N", 0.0, 0.8333, 0.2437], ["N", 1.0, 0.3333, 0.2437], ["H", 0.3333, 1.0, 0.2662], ["H", 0.1667, 0.1667, 0.2662], ["H", 0.3333, 0.5, 0.2662], ["H", 0.5, 0.8333, 0.2662], ["H", 0.6667, 0.6667, 0.2662], ["H", 0.6667, 0.1667, 0.2662], ["H", 0.8333, 0.5, 0.2662], ["H", 0.0, 0.8333, 0.2662], ["H", 1.0, 0.3333, 0.2662], ["O", 0.0021, 0.9633, 0.7733], ["O", 0.5466, 0.0607, 0.787], ["O", 0.7847, 0.3975, 0.7736], ["Lu", 0.8113, 0.461, 0.9326], ["Lu", 0.7539, 0.2095, 0.7964], ["O", 0.1602, 0.815, 0.9584], ["O", 0.5135, 0.0023, 0.9026], ["Lu", 0.9448, 0.1889, 0.6815], ["N", 0.5938, 0.7498, 0.8454], ["O", 0.7653, 0.5846, 0.9019], ["O", 0.2139, 0.977, 0.8383], ["O", 0.853, 0.6725, 0.7884], ["Lu", 0.3326, 0.3591, 0.8083], ["O", 0.8441, 0.1348, 0.8936], ["O", 0.9983, 0.9953, 0.9591], ["O", 0.9522, 0.9232, 0.8981], ["O", 0.9467, 0.0608, 0.7155], ["N", 0.3821, 0.2193, 0.66], ["O", 0.6933, 0.3416, 0.6601], ["Lu", 0.1872, 0.0445, 0.7464], ["O", 0.8389, 0.1521, 0.9584], ["Lu", 0.1275, 0.9501, 0.9319], ["Lu", 0.2027, 0.1352, 0.8687], ["O", 0.0198, 0.3636, 0.7102], ["O", 0.2565, 0.4506, 0.8435], ["Lu", 0.5228, 0.8682, 0.8174], ["Lu", 0.505, 0.834, 0.6845], ["O", 0.6478, 0.2967, 0.8994], ["O", 0.8664, 0.1377, 0.77], ["Lu", 0.8342, 0.9846, 0.9334], ["Lu", 0.4553, 0.6635, 0.7538], ["O", 0.1056, 0.7753, 0.8976], ["Lu", 0.1492, 0.6669, 0.7532], ["O", 0.3286, 0.6749, 0.9588], ["Lu", 0.6007, 0.4226, 0.8713], ["O", 0.0697, 0.6534, 0.8018], ["Lu", 0.6964, 0.6928, 0.8126], ["O", 0.9713, 0.3895, 0.8272], ["Lu", 0.4987, 0.8417, 0.9344], ["O", 0.4929, 0.5075, 0.7782], ["O", 0.4772, 0.4891, 0.8987], ["Lu", 0.9211, 0.7405, 0.8755], ["Lu", 0.8085, 0.5814, 0.7467], ["O", 0.7628, 0.5758, 0.8441], ["Lu", 0.0399, 0.3213, 0.8666], ["O", 0.8965, 0.8615, 0.8336], ["Lu", 0.857, 0.4985, 0.8144], ["Lu", 0.0709, 0.2851, 0.7497], ["O", 0.3644, 0.2077, 0.7811], ["Lu", 0.4577, 0.3414, 0.7427], ["O", 0.6518, 0.3153, 0.9594], ["O", 0.3704, 0.7604, 0.7812], ["O", 0.0293, 0.1366, 0.8497], ["Lu", 0.9035, 0.8612, 0.6876], ["O", 0.0622, 0.5655, 0.6616], ["O", 0.5852, 0.8995, 0.7297], ["O", 0.3558, 0.652, 0.659], ["Lu", 0.1569, 0.6515, 0.931], ["Lu", 0.6678, 0.1475, 0.8715], ["Lu", 0.4932, 0.1452, 0.9331], ["O", 0.16, 0.3278, 0.6625], ["O", 0.4314, 0.5472, 0.7124], ["Lu", 0.3274, 0.3398, 0.9341], ["O", 0.32, 0.1584, 0.9571], ["O", 0.7553, 0.7381, 0.724], ["O", 0.9912, 0.4805, 0.9588], ["O", 0.7545, 0.0591, 0.8309], ["Lu", 0.0094, 0.31, 0.935], ["N", 0.9923, 0.6442, 0.7209], ["Lu", 0.6224, 0.6005, 0.6882], ["O", 0.0066, 0.0395, 0.6581], ["Lu", 0.7827, 0.9324, 0.7465], ["O", 0.4921, 0.494, 0.9601], ["O", 0.2179, 0.8891, 0.7664], ["O", 0.1789, 0.3483, 0.9611], ["O", 0.0074, 0.4504, 0.9024], ["Lu", 0.192, 0.5637, 0.8133], ["Lu", 0.2291, 0.5169, 0.6921], ["Lu", 0.7906, 0.9366, 0.8657], ["O", 0.1558, 0.2745, 0.902], ["O", 0.4869, 0.0083, 0.8455], ["Lu", 0.9516, 0.0715, 0.8071], ["O", 0.301, 0.0768, 0.9019], ["Lu", 0.8691, 0.4979, 0.6848], ["O", 0.7686, 0.1361, 0.659], ["Lu", 0.1749, 0.785, 0.6873], ["O", 0.3357, 0.7208, 0.9018], ["O", 0.1992, 0.5009, 0.7651], ["Lu", 0.4132, 0.6241, 0.8714], ["Lu", 0.4367, 0.1324, 0.8182], ["O", 0.6663, 0.8244, 0.9605], ["O", 0.4257, 0.1289, 0.7267], ["N", 0.4257, 0.958, 0.6635], ["Lu", 0.3181, 0.8817, 0.8746], ["O", 0.6615, 0.8238, 0.9057], ["N", 0.8436, 0.6625, 0.6648], ["Lu", 0.432, 0.95, 0.7494], ["O", 0.6474, 0.4432, 0.7153], ["O", 0.2403, 0.2524, 0.7275], ["Lu", 0.0614, 0.8444, 0.8029], ["O", 0.8136, 0.634, 0.9578], ["Lu", 0.5184, 0.1711, 0.6821], ["Lu", 0.6486, 0.6425, 0.9326], ["O", 0.3208, 0.7291, 0.8427], ["O", 0.4966, 0.9966, 0.9612], ["O", 0.1347, 0.2468, 0.7917], ["N", 0.6773, 0.8053, 0.6664], ["O", 0.3982, 0.2799, 0.8452], ["N", 0.3004, 0.7386, 0.7161], ["Lu", 0.2028, 0.1653, 0.6827], ["O", 0.1342, 0.9532, 0.7011], ["O", 0.6495, 0.8132, 0.7825], ["O", 0.663, 0.2852, 0.8335]]}, "structure_after_r2scan": {"lattice_angstrom": [[9.567, 5.524, 0.0], [-9.567, 5.524, 0.0], [0.0, 0.0, 45.259]], "sites_fractional": [["Ga", 0.0129, 0.5099, 0.6212], ["Ga", 0.1704, 0.8406, 0.6117], ["Ga", 0.9995, 0.0105, 0.6179], ["Ga", 0.1687, 0.3341, 0.6208], ["Ga", 0.3421, 0.6722, 0.6192], ["Ga", 0.3391, 0.1729, 0.6203], ["Ga", 0.5033, 0.503, 0.6116], ["Ga", 0.6696, 0.833, 0.6254], ["Ga", 0.5016, 0.002, 0.6235], ["Ga", 0.6692, 0.3414, 0.6201], ["Ga", 0.8415, 0.6673, 0.6254], ["Ga", 0.8266, 0.181, 0.6191], ["N", 0.175, 0.6741, 0.605], ["N", 0.338, 0.0056, 0.6051], ["N", 0.1708, 0.1719, 0.6051], ["N", 0.3333, 0.4999, 0.6052], ["N", 0.5076, 0.838, 0.6065], ["N", 0.5035, 0.3373, 0.6037], ["N", 0.6752, 0.6695, 0.6068], ["N", 0.8288, 0.008, 0.607], ["N", 0.6595, 0.1712, 0.605], ["N", 0.8432, 0.5055, 0.6068], ["N", 0.9998, 0.8389, 0.6063], ["N", 0.0062, 0.3407, 0.6061], ["Ga", 0.1673, 0.6656, 0.5617], ["Ga", 0.3369, 0.0028, 0.5621], ["Ga", 0.1676, 0.1678, 0.5625], ["Ga", 0.3314, 0.4993, 0.5617], ["Ga", 0.5025, 0.8354, 0.5638], ["Ga", 0.5009, 0.3322, 0.5613], ["Ga", 0.6705, 0.67, 0.563], ["Ga", 0.8308, 0.0007, 0.5636], ["Ga", 0.665, 0.1667, 0.5627], ["Ga", 0.8346, 0.5009, 0.5637], ["Ga", 0.9976, 0.8334, 0.5623], ["Ga", 0.0005, 0.334, 0.563], ["N", 0.0, 0.5, 0.5484], ["N", 0.1667, 0.8333, 0.5484], ["N", 0.0, 0.0, 0.5484], ["N", 0.1667, 0.3333, 0.5484], ["N", 0.3333, 0.6667, 0.5484], ["N", 0.3333, 0.1667, 0.5484], ["N", 0.5, 0.5, 0.5484], ["N", 0.6667, 0.8333, 0.5484], ["N", 0.5, 0.0, 0.5484], ["N", 0.6667, 0.3333, 0.5484], ["N", 0.8333, 0.6667, 0.5484], ["N", 0.8333, 0.1667, 0.5484], ["Ga", 0.0, 0.5, 0.5052], ["Ga", 0.1667, 0.8333, 0.5052], ["Ga", 0.0, 0.0, 0.5052], ["Ga", 0.1667, 0.3333, 0.5052], ["Ga", 0.3333, 0.6667, 0.5052], ["Ga", 0.3333, 0.1667, 0.5052], ["Ga", 0.5, 0.5, 0.5052], ["Ga", 0.6667, 0.8333, 0.5052], ["Ga", 0.5, 0.0, 0.5052], ["Ga", 0.6667, 0.3333, 0.5052], ["Ga", 0.8333, 0.6667, 0.5052], ["Ga", 0.8333, 0.1667, 0.5052], ["N", 0.1667, 0.6667, 0.491], ["N", 0.3333, 1.0, 0.491], ["N", 0.1667, 0.1667, 0.491], ["N", 0.3333, 0.5, 0.491], ["N", 0.5, 0.8333, 0.491], ["N", 0.5, 0.3333, 0.491], ["N", 0.6667, 0.6667, 0.491], ["N", 0.8333, 1.0, 0.491], ["N", 0.6667, 0.1667, 0.491], ["N", 0.8333, 0.5, 0.491], ["N", 0.0, 0.8333, 0.491], ["N", 1.0, 0.3333, 0.491], ["Ga", 0.1667, 0.6667, 0.4478], ["Ga", 0.3333, 1.0, 0.4478], ["Ga", 0.1667, 0.1667, 0.4478], ["Ga", 0.3333, 0.5, 0.4478], ["Ga", 0.5, 0.8333, 0.4478], ["Ga", 0.5, 0.3333, 0.4478], ["Ga", 0.6667, 0.6667, 0.4478], ["Ga", 0.8333, 1.0, 0.4478], ["Ga", 0.6667, 0.1667, 0.4478], ["Ga", 0.8333, 0.5, 0.4478], ["Ga", 0.0, 0.8333, 0.4478], ["Ga", 1.0, 0.3333, 0.4478], ["N", 0.0, 0.5, 0.4336], ["N", 0.1667, 0.8333, 0.4336], ["N", 0.0, 0.0, 0.4336], ["N", 0.1667, 0.3333, 0.4336], ["N", 0.3333, 0.6667, 0.4336], ["N", 0.3333, 0.1667, 0.4336], ["N", 0.5, 0.5, 0.4336], ["N", 0.6667, 0.8333, 0.4336], ["N", 0.5, 0.0, 0.4336], ["N", 0.6667, 0.3333, 0.4336], ["N", 0.8333, 0.6667, 0.4336], ["N", 0.8333, 0.1667, 0.4336], ["Ga", 0.0, 0.5, 0.3904], ["Ga", 0.1667, 0.8333, 0.3904], ["Ga", 0.0, 0.0, 0.3904], ["Ga", 0.1667, 0.3333, 0.3904], ["Ga", 0.3333, 0.6667, 0.3904], ["Ga", 0.3333, 0.1667, 0.3904], ["Ga", 0.5, 0.5, 0.3904], ["Ga", 0.6667, 0.8333, 0.3904], ["Ga", 0.5, 0.0, 0.3904], ["Ga", 0.6667, 0.3333, 0.3904], ["Ga", 0.8333, 0.6667, 0.3904], ["Ga", 0.8333, 0.1667, 0.3904], ["N", 0.1667, 0.6667, 0.3763], ["N", 0.3333, 1.0, 0.3763], ["N", 0.1667, 0.1667, 0.3763], ["N", 0.3333, 0.5, 0.3763], ["N", 0.5, 0.8333, 0.3763], ["N", 0.5, 0.3333, 0.3763], ["N", 0.6667, 0.6667, 0.3763], ["N", 0.8333, 1.0, 0.3763], ["N", 0.6667, 0.1667, 0.3763], ["N", 0.8333, 0.5, 0.3763], ["N", 0.0, 0.8333, 0.3763], ["N", 1.0, 0.3333, 0.3763], ["H", 0.3333, 1.0, 0.3537], ["H", 0.1667, 0.1667, 0.3537], ["H", 0.3333, 0.5, 0.3537], ["H", 0.5, 0.8333, 0.3537], ["H", 0.6667, 0.6667, 0.3537], ["H", 0.6667, 0.1667, 0.3537], ["H", 0.8333, 0.5, 0.3537], ["H", 0.0, 0.8333, 0.3537], ["H", 1.0, 0.3333, 0.3537], ["Ga", 0.9955, 0.4937, 0.0008], ["Ga", 0.1639, 0.8269, 0.9997], ["Ga", 0.9973, 0.9962, 0.0003], ["Ga", 0.1664, 0.3326, 0.0019], ["Ga", 0.3298, 0.6626, 0.9997], ["Ga", 0.3287, 0.162, 0.9996], ["Ga", 0.4964, 0.4956, 0.0007], ["Ga", 0.6637, 0.8276, 0.0017], ["Ga", 0.4974, 0.9959, 0.0017], ["Ga", 0.6615, 0.327, 0.0002], ["Ga", 0.8293, 0.6592, 0.9984], ["Ga", 0.8292, 0.16, 0.0], ["N", 0.1624, 0.661, 0.0143], ["N", 0.3287, 0.9958, 0.0141], ["N", 0.164, 0.1631, 0.0143], ["N", 0.3324, 0.4993, 0.015], ["N", 0.4971, 0.8286, 0.0148], ["N", 0.4954, 0.3278, 0.0142], ["N", 0.6651, 0.6612, 0.0143], ["N", 0.831, 0.9954, 0.0146], ["N", 0.6655, 0.163, 0.0146], ["N", 0.8293, 0.4943, 0.0141], ["N", 0.9962, 0.8275, 0.0133], ["N", 0.9962, 0.3277, 0.0144], ["Ga", 0.1664, 0.6661, 0.0572], ["Ga", 0.3324, 0.9996, 0.0572], ["Ga", 0.1666, 0.1661, 0.0573], ["Ga", 0.3337, 0.5007, 0.0576], ["Ga", 0.4994, 0.8325, 0.0575], ["Ga", 0.4993, 0.3325, 0.0572], ["Ga", 0.6669, 0.6658, 0.0572], ["Ga", 0.8333, 0.9998, 0.0574], ["Ga", 0.667, 0.1666, 0.0574], ["Ga", 0.8328, 0.4996, 0.0571], ["Ga", 0.9992, 0.8321, 0.0567], ["Ga", 0.9993, 0.3326, 0.0574], ["N", 0.0, 0.5, 0.0715], ["N", 0.1667, 0.8333, 0.0715], ["N", 0.0, 0.0, 0.0715], ["N", 0.1667, 0.3333, 0.0715], ["N", 0.3333, 0.6667, 0.0715], ["N", 0.3333, 0.1667, 0.0715], ["N", 0.5, 0.5, 0.0715], ["N", 0.6667, 0.8333, 0.0715], ["N", 0.5, 0.0, 0.0715], ["N", 0.6667, 0.3333, 0.0715], ["N", 0.8333, 0.6667, 0.0715], ["N", 0.8333, 0.1667, 0.0715], ["Ga", 0.0, 0.5, 0.1148], ["Ga", 0.1667, 0.8333, 0.1148], ["Ga", 0.0, 0.0, 0.1148], ["Ga", 0.1667, 0.3333, 0.1148], ["Ga", 0.3333, 0.6667, 0.1148], ["Ga", 0.3333, 0.1667, 0.1148], ["Ga", 0.5, 0.5, 0.1148], ["Ga", 0.6667, 0.8333, 0.1148], ["Ga", 0.5, 0.0, 0.1148], ["Ga", 0.6667, 0.3333, 0.1148], ["Ga", 0.8333, 0.6667, 0.1148], ["Ga", 0.8333, 0.1667, 0.1148], ["N", 0.1667, 0.6667, 0.1289], ["N", 0.3333, 1.0, 0.1289], ["N", 0.1667, 0.1667, 0.1289], ["N", 0.3333, 0.5, 0.1289], ["N", 0.5, 0.8333, 0.1289], ["N", 0.5, 0.3333, 0.1289], ["N", 0.6667, 0.6667, 0.1289], ["N", 0.8333, 1.0, 0.1289], ["N", 0.6667, 0.1667, 0.1289], ["N", 0.8333, 0.5, 0.1289], ["N", 0.0, 0.8333, 0.1289], ["N", 1.0, 0.3333, 0.1289], ["Ga", 0.1667, 0.6667, 0.1722], ["Ga", 0.3333, 1.0, 0.1722], ["Ga", 0.1667, 0.1667, 0.1722], ["Ga", 0.3333, 0.5, 0.1722], ["Ga", 0.5, 0.8333, 0.1722], ["Ga", 0.5, 0.3333, 0.1722], ["Ga", 0.6667, 0.6667, 0.1722], ["Ga", 0.8333, 1.0, 0.1722], ["Ga", 0.6667, 0.1667, 0.1722], ["Ga", 0.8333, 0.5, 0.1722], ["Ga", 0.0, 0.8333, 0.1722], ["Ga", 1.0, 0.3333, 0.1722], ["N", 0.0, 0.5, 0.1863], ["N", 0.1667, 0.8333, 0.1863], ["N", 0.0, 0.0, 0.1863], ["N", 0.1667, 0.3333, 0.1863], ["N", 0.3333, 0.6667, 0.1863], ["N", 0.3333, 0.1667, 0.1863], ["N", 0.5, 0.5, 0.1863], ["N", 0.6667, 0.8333, 0.1863], ["N", 0.5, 0.0, 0.1863], ["N", 0.6667, 0.3333, 0.1863], ["N", 0.8333, 0.6667, 0.1863], ["N", 0.8333, 0.1667, 0.1863], ["Ga", 0.0, 0.5, 0.2295], ["Ga", 0.1667, 0.8333, 0.2295], ["Ga", 0.0, 0.0, 0.2295], ["Ga", 0.1667, 0.3333, 0.2295], ["Ga", 0.3333, 0.6667, 0.2295], ["Ga", 0.3333, 0.1667, 0.2295], ["Ga", 0.5, 0.5, 0.2295], ["Ga", 0.6667, 0.8333, 0.2295], ["Ga", 0.5, 0.0, 0.2295], ["Ga", 0.6667, 0.3333, 0.2295], ["Ga", 0.8333, 0.6667, 0.2295], ["Ga", 0.8333, 0.1667, 0.2295], ["N", 0.1667, 0.6667, 0.2437], ["N", 0.3333, 1.0, 0.2437], ["N", 0.1667, 0.1667, 0.2437], ["N", 0.3333, 0.5, 0.2437], ["N", 0.5, 0.8333, 0.2437], ["N", 0.5, 0.3333, 0.2437], ["N", 0.6667, 0.6667, 0.2437], ["N", 0.8333, 1.0, 0.2437], ["N", 0.6667, 0.1667, 0.2437], ["N", 0.8333, 0.5, 0.2437], ["N", 0.0, 0.8333, 0.2437], ["N", 1.0, 0.3333, 0.2437], ["H", 0.3333, 1.0, 0.2662], ["H", 0.1667, 0.1667, 0.2662], ["H", 0.3333, 0.5, 0.2662], ["H", 0.5, 0.8333, 0.2662], ["H", 0.6667, 0.6667, 0.2662], ["H", 0.6667, 0.1667, 0.2662], ["H", 0.8333, 0.5, 0.2662], ["H", 0.0, 0.8333, 0.2662], ["H", 1.0, 0.3333, 0.2662], ["O", 0.981, 0.9514, 0.7735], ["O", 0.5267, 0.0486, 0.7867], ["O", 0.7681, 0.3835, 0.7742], ["Lu", 0.8059, 0.4552, 0.932], ["Lu", 0.7339, 0.1955, 0.7965], ["O", 0.1558, 0.8129, 0.9588], ["O", 0.501, 0.9944, 0.9027], ["Lu", 0.9414, 0.1963, 0.6808], ["N", 0.5819, 0.7422, 0.8455], ["O", 0.7581, 0.5785, 0.9017], ["O", 0.1996, 0.9688, 0.8387], ["O", 0.8387, 0.6603, 0.788], ["Lu", 0.3175, 0.3513, 0.8086], ["O", 0.8319, 0.1268, 0.8941], ["O", 0.9942, 0.9925, 0.9593], ["O", 0.9442, 0.9158, 0.8986], ["O", 0.921, 0.0558, 0.7151], ["N", 0.3585, 0.1948, 0.6603], ["O", 0.6586, 0.3779, 0.6596], ["Lu", 0.1708, 0.0373, 0.7482], ["O", 0.8378, 0.1481, 0.9591], ["Lu", 0.1195, 0.9442, 0.9317], ["Lu", 0.1908, 0.1281, 0.8689], ["O", 0.015, 0.362, 0.7106], ["O", 0.2427, 0.4411, 0.8442], ["Lu", 0.5077, 0.8584, 0.8172], ["Lu", 0.4956, 0.8292, 0.6852], ["O", 0.6401, 0.2906, 0.8997], ["O", 0.8503, 0.1275, 0.7707], ["Lu", 0.8291, 0.9802, 0.9332], ["Lu", 0.445, 0.6583, 0.7541], ["O", 0.0971, 0.7699, 0.8985], ["Lu", 0.1354, 0.6527, 0.754], ["O", 0.3238, 0.6737, 0.9594], ["Lu", 0.5906, 0.4129, 0.8713], ["O", 0.0564, 0.6464, 0.8044], ["Lu", 0.6806, 0.6804, 0.8126], ["O", 0.9576, 0.3802, 0.8279], ["Lu", 0.4927, 0.8371, 0.9343], ["O", 0.4801, 0.5002, 0.7791], ["O", 0.4693, 0.4819, 0.899], ["Lu", 0.9142, 0.7348, 0.8754], ["Lu", 0.7892, 0.5624, 0.7467], ["O", 0.7501, 0.5678, 0.8443], ["Lu", 0.0268, 0.3137, 0.867], ["O", 0.8838, 0.8513, 0.8339], ["Lu", 0.8424, 0.4877, 0.8147], ["Lu", 0.0542, 0.2754, 0.7504], ["O", 0.3474, 0.1994, 0.7816], ["Lu", 0.4358, 0.3362, 0.7431], ["O", 0.6488, 0.3108, 0.9596], ["O", 0.3537, 0.7489, 0.7814], ["O", 0.0143, 0.1268, 0.8505], ["Lu", 0.8814, 0.8614, 0.6871], ["O", 0.0585, 0.5554, 0.6616], ["O", 0.5675, 0.8835, 0.7311], ["O", 0.3528, 0.6511, 0.6585], ["Lu", 0.1507, 0.6476, 0.9315], ["Lu", 0.6555, 0.1385, 0.8715], ["Lu", 0.4873, 0.1405, 0.9334], ["O", 0.1548, 0.325, 0.6625], ["O", 0.4233, 0.5347, 0.7128], ["Lu", 0.3199, 0.3322, 0.9339], ["O", 0.3179, 0.1561, 0.9579], ["O", 0.741, 0.725, 0.7239], ["O", 0.9867, 0.4778, 0.9594], ["O", 0.7395, 0.0501, 0.8315], ["Lu", 0.0046, 0.3061, 0.9352], ["N", 0.9689, 0.6091, 0.722], ["Lu", 0.614, 0.5834, 0.6884], ["O", 0.9958, 0.0402, 0.6581], ["Lu", 0.7688, 0.9219, 0.7473], ["O", 0.4852, 0.4889, 0.9602], ["O", 0.1994, 0.8771, 0.7663], ["O", 0.1751, 0.3458, 0.9614], ["O", 0.9963, 0.4453, 0.9031], ["Lu", 0.1789, 0.5561, 0.8141], ["Lu", 0.2227, 0.5191, 0.6919], ["Lu", 0.7775, 0.9263, 0.8659], ["O", 0.1461, 0.2699, 0.9026], ["O", 0.4735, 0.0004, 0.8457], ["Lu", 0.9362, 0.0623, 0.8079], ["O", 0.2926, 0.0785, 0.9028], ["Lu", 0.8578, 0.464, 0.6829], ["O", 0.8201, 0.2521, 0.6571], ["Lu", 0.1129, 0.7545, 0.6906], ["O", 0.3272, 0.7129, 0.9023], ["O", 0.1849, 0.4893, 0.7668], ["Lu", 0.4031, 0.6147, 0.8718], ["Lu", 0.4195, 0.1222, 0.8184], ["O", 0.6621, 0.8209, 0.9607], ["O", 0.4034, 0.1207, 0.727], ["N", 0.4948, 0.9997, 0.6644], ["Lu", 0.3074, 0.8711, 0.8746], ["O", 0.6527, 0.8165, 0.9061], ["N", 0.8721, 0.6728, 0.6667], ["Lu", 0.4125, 0.9403, 0.7483], ["O", 0.6251, 0.4215, 0.7163], ["O", 0.2194, 0.2434, 0.7286], ["Lu", 0.0444, 0.8332, 0.8031], ["O", 0.8072, 0.6287, 0.958], ["Lu", 0.5136, 0.1858, 0.6842], ["Lu", 0.6419, 0.6362, 0.9324], ["O", 0.3105, 0.7206, 0.8434], ["O", 0.496, 0.9945, 0.9615], ["O", 0.1195, 0.2345, 0.7921], ["N", 0.6696, 0.798, 0.6663], ["O", 0.3853, 0.273, 0.8454], ["N", 0.2791, 0.7292, 0.7157], ["Lu", 0.1872, 0.1536, 0.684], ["O", 0.1077, 0.9424, 0.7037], ["O", 0.6341, 0.803, 0.783], ["O", 0.6476, 0.2763, 0.8341]]}, "definitions": "The barrier for holes is the channel's valence edge less the insulator's, and that for electrons is the insulator's conduction edge less the channel's. By our own rule, the glass's valence edge passes over one filled level for every 20 anions, which in oxides usually puts it 0.2 to 0.7 eV under the highest, and with nitrogen can put it further. Its conduction edge passes over up to as many empty levels that are spread over fewer than ten atoms.", "run_times": ["r²SCAN and HSE06 on the channel's crystal (4 atoms): 11 s on 16 vCPUs (Intel Xeon).", "melt, quench and vibrations of the glass with PET-MAD, 6 runs (102 atoms): 1,807 to 3,813 s each on 4 vCPUs (AMD EPYC).", "r²SCAN relaxation of the glass in the DFT code, 6 runs (102 atoms): 217 to 695 s each on 16 vCPUs (AMD EPYC).", "levels of the glass in the DFT code, once with HSE06 and twice with dielectric-dependent PBE0, 6 runs (102 atoms): 584 to 1,230 s each on 16 vCPUs (AMD EPYC, Intel Xeon).", "melt and quench of the insulator on the channel with PET-MAD, 10 runs (281 atoms): 1,352 to 1,628 s each on 16 vCPUs (AMD EPYC).", "r²SCAN relaxation of the stack in the DFT code, 10 runs (371 atoms): 505 to 1,163 s each on 16 vCPUs (AMD EPYC, Intel Xeon)."]}